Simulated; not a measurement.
{"formula": "Na2CdSnS4", "space_group": "C2", "property": "cell", "units": {"volume": "Å³ per atom", "a": "Å", "b": "Å", "c": "Å", "β": "degrees"}, "notes": ["A calculated cell leaves out zero-point and thermal expansion, unless its method names them.", "The starting structure is a calculated one from the Materials Project, with 8 atoms in the primitive cell.", "A method without structure_from relaxed the crystal itself. Its time sums all of its runs on this crystal, with any search of magnetic orders. A method with structure_from starts from that ground state, whose runs its time leaves out, and so does one with relaxed_again_from, which then relaxes the crystal by its own method. Runs on elements and free atoms, which many crystals share, are mostly left out too. Machines differ, so like runs' times can differ severalfold. K-points are counted before symmetry."], "calculated": {"the local density approximation": [{"method": "LDA", "program": "our DFT code", "values": {"volume": 25.13}, "vCPU_hours": 0.13, "longest_run": "Our DFT code, LDA relaxation (8 atoms, 48 k-points, 4 steps): 20 s on 4 vCPUs (Intel Xeon)"}], "GGAs": [{"method": "AM05", "program": "VASP 6.6.1", "values": {"volume": 27.04}}, {"method": "BLYP", "program": "our DFT code", "values": {"volume": 29.04}, "vCPU_hours": 0.086, "longest_run": "Our DFT code, BLYP relaxation (8 atoms, 48 k-points, 6 steps): 14 s on 4 vCPUs (AMD EPYC)"}, {"method": "PBE", "program": "VASP 6.6.1", "values": {"volume": 27.7}}, {"method": "PBE", "program": "our DFT code", "values": {"volume": 27.7}, "vCPU_hours": 0.073, "longest_run": "Our DFT code, PBE relaxation (8 atoms, 48 k-points, 6 steps): 12 s on 4 vCPUs (AMD EPYC)"}, {"method": "PBEsol", "program": "our DFT code", "values": {"volume": 26.32}, "vCPU_hours": 0.088, "longest_run": "Our DFT code, PBEsol relaxation (8 atoms, 48 k-points, 6 steps): 17 s on 4 vCPUs (AMD EPYC)"}, {"method": "PBEsol", "program": "VASP 6.6.1", "values": {"volume": 26.33}}, {"method": "revPBE", "program": "our DFT code", "values": {"volume": 28.79}, "vCPU_hours": 0.076, "longest_run": "Our DFT code, revPBE relaxation (8 atoms, 48 k-points, 7 steps): 14 s on 4 vCPUs (AMD EPYC)"}, {"method": "RPBE", "program": "our DFT code", "values": {"volume": 29.04}, "vCPU_hours": 0.087, "longest_run": "Our DFT code, RPBE relaxation (8 atoms, 48 k-points, 7 steps): 16 s on 4 vCPUs (AMD EPYC)"}], "GGAs with dispersion forces": [{"method": "BEEF-vdW", "program": "VASP 6.6.1", "values": {"volume": 27.95}}, {"method": "optB86b-vdW", "program": "VASP 6.6.1", "values": {"volume": 26.34}}, {"method": "optB88-vdW", "program": "VASP 6.6.1", "values": {"volume": 26.8}}, {"method": "PBE+D3", "program": "our DFT code", "values": {"volume": 25.77}, "vCPU_hours": 0.15, "longest_run": "Our DFT code, PBE+D3 relaxation (8 atoms, 192 k-points, 5 steps): 22 s on 16 vCPUs (Intel Xeon)"}, {"method": "rev-vdW-DF2", "program": "VASP 6.6.1", "values": {"volume": 26.68}}, {"method": "revPBE+D3", "program": "our DFT code", "caution": "Some of these results are doubtful; see the notes after them.", "values": {"volume": 21.34, "a": 8.081, "b": 7.965, "c": 6.697, "β": 127.62}, "vCPU_hours": 0.064, "longest_run": "Our DFT code, revPBE+D3 relaxation (8 atoms, 48 k-points, 12 steps): 16 s on 4 vCPUs (AMD EPYC)", "notes_on_the_results": {"notes": ["Its relaxation moved far from the starting structure, so its bonding may differ from the real crystal's."]}}, {"method": "rVV10", "program": "VASP 6.6.1", "values": {"volume": 27.01}}, {"method": "vdW-DF-cx", "program": "VASP 6.6.1", "caution": "Some of these results are doubtful; see the notes after them.", "values": {"volume": 23.38, "a": 8.469, "b": 8.445, "c": 6.709, "β": 128.79}, "notes_on_the_results": {"notes": ["Its relaxation moved far from the starting structure, so its bonding may differ from the real crystal's."]}}, {"method": "vdW-DF2", "program": "VASP 6.6.1", "values": {"volume": 28.68}}, {"method": "vdW-DF3-opt2", "program": "VASP 6.6.1", "values": {"volume": 26.43}}], "meta-GGAs": [{"method": "LAK", "program": "VASP 6.6.1", "values": {"volume": 27.18}}, {"method": "MS2", "program": "VASP 6.6.1", "values": {"volume": 26.83}}, {"method": "OFR2", "program": "VASP 6.6.1", "values": {"volume": 26.04}}, {"method": "r²SCAN", "program": "our DFT code", "values": {"volume": 26.72}, "vCPU_hours": 0.15, "longest_run": "Our DFT code, r²SCAN relaxation (8 atoms, 180 k-points, 2 steps): 25 s on 4 vCPUs (Intel Xeon 6975P-C)"}, {"method": "r²SCAN", "program": "VASP 6.6.1", "values": {"volume": 26.64}}, {"method": "r²SCAN", "program": "ABINIT 10.8.3", "values": {"volume": 26.8}}, {"method": "r²SCAN+D3", "program": "our DFT code", "values": {"volume": 25.86}, "vCPU_hours": 0.15, "longest_run": "Our DFT code, r²SCAN+D3 relaxation (8 atoms, 192 k-points, 5 steps): 20 s on 16 vCPUs (AMD EPYC)"}, {"method": "r²SCAN+D4", "program": "our DFT code", "values": {"volume": 27.36}, "vCPU_hours": 0.094, "longest_run": "Our DFT code, r²SCAN+D4 relaxation (8 atoms, 48 k-points, 13 steps): 24 s on 4 vCPUs (AMD EPYC)"}, {"method": "r²SCAN+rVV10", "program": "our DFT code", "values": {"volume": 25.87}, "vCPU_hours": 0.1, "longest_run": "Our DFT code, r²SCAN+rVV10 single point with band energies (8 atoms, 48 k-points, bands at 109 k-points): 24 s on 4 vCPUs (Intel Xeon 6975P-C)"}, {"method": "SCAN", "program": "VASP 6.6.1", "values": {"volume": 26.4}}], "hybrid functionals": [{"method": "B3LYP", "program": "our DFT code", "values": {"volume": 28.07}, "vCPU_hours": 0.61, "longest_run": "Our DFT code, B3LYP relaxation (8 atoms, 3×3×3 k-mesh, 6 steps): 62 s on 16 vCPUs (Intel Xeon)"}, {"method": "HSE06", "program": "our DFT code", "values": {"volume": 27.06}, "vCPU_hours": 0.36, "longest_run": "Our DFT code, r²SCAN single point (8 atoms, 180 k-points): 27 s on 4 vCPUs (Intel Xeon Platinum 8488C)"}, {"method": "HSE06", "program": "VASP 6.6.1", "values": {"volume": 27.18}}, {"method": "HSE06+D3", "program": "our DFT code", "values": {"volume": 25.11}, "vCPU_hours": 0.44, "longest_run": "Our DFT code, HSE06+D3 relaxation (8 atoms, 3×3×3 k-mesh, 5 steps): 42 s on 16 vCPUs (Intel Xeon)"}, {"method": "HSEsol", "program": "our DFT code", "values": {"volume": 26.15}, "vCPU_hours": 0.96, "longest_run": "Our DFT code, HSEsol relaxation (8 atoms, 3×3×3 k-mesh, 4 steps): 2.0 min on 16 vCPUs (Intel Xeon)"}, {"method": "PBE0", "program": "our DFT code", "values": {"volume": 26.94}, "vCPU_hours": 0.48, "longest_run": "Our DFT code, PBE0 relaxation (8 atoms, 3×3×3 k-mesh, 5 steps): 56 s on 16 vCPUs (Intel Xeon)"}, {"method": "r²SCAN0", "program": "our DFT code", "values": {"volume": 26.44}, "vCPU_hours": 0.43, "longest_run": "Our DFT code, r²SCAN0 single point with band energies (8 atoms, 48 k-points, bands at 2 k-points): 32 s on 16 vCPUs (Intel Xeon)"}, {"method": "r²SCANh", "program": "our DFT code", "values": {"volume": 26.6}, "vCPU_hours": 0.34, "longest_run": "Our DFT code, r²SCAN single point (8 atoms, 180 k-points): 29 s on 4 vCPUs (Intel Xeon)"}]}, "without_a_value": [{"methods": ["revTPSS in VASP"], "why": "Our set-up doesn't run it."}, {"methods": ["r²SCAN-L in VASP"], "why": "Our set-up doesn't run it."}], "notes_on_the_results": {"notes_on_several_methods": [{"methods": ["LDA", "AM05", "BLYP", "PBE", "PBEsol", "revPBE", "RPBE", "BEEF-vdW", "optB86b-vdW", "optB88-vdW", "PBE+D3", "rev-vdW-DF2", "rVV10", "vdW-DF2", "vdW-DF3-opt2", "LAK", "MS2", "OFR2", "r²SCAN", "r²SCAN+D3", "r²SCAN+D4", "r²SCAN+rVV10", "SCAN", "B3LYP", "HSE06", "HSE06+D3", "HSEsol", "PBE0", "r²SCAN0", "r²SCANh"], "note": "Its relaxed structure has space group I-4."}]}}